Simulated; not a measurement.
{"formula": "Sr8PtSi2O14", "space_group": "C2", "property": "point defect", "of": {"defect": "Pt vacancy"}, "method": {"name": "HSE06 supercell at one k-point, with the atoms held where r²SCAN left them after a search in PBEsol, and corrected for its size", "program": "VASP 6.6.1, with our DFT code for the band gap and the permittivities, and pydefect 0.10.1 for the correction", "known_error": "This sort of defect wasn't checked systematically, but donors' levels deeper than 0.1 eV were 0.3 eV from measured ones on average, and anion vacancies' 0.5 eV."}, "notes": ["Charges from +2 to −4 were calculated, in a supercell of 100 atoms whose images lie 10.1 Å apart. There, at one mean-value k-point, away from Γ, VASP relaxed 47 defect structures with PBEsol, and then, with r²SCAN, the best at each charge that the defect held. A relaxation stops, often at its first step in the second functional, once it is predicted to gain under 4 meV more in the first or 8 meV in the second, and that gain is counted. One that runs out of steps may have up to 50 meV left. The size correction (after Kumagai and Oba) uses a static permittivity of 12.1 to 19.3 by axis.", "Only the nearest neighbours are listed, so longer bonds may be left out.", "In such a compound of Pt, HSE06's gap may be too wide as well as too narrow, and the levels' depths err with it.", "The remaining notes are on the crystal's structure and ground state.", "In our tests on compounds of Rh, Ir, Pd, Pt or Au with oxygen or a halogen, the gap in r²SCAN was typically 30 to 50% narrower than HSE06's, which may itself be too wide."], "caution": "Some of these results are doubtful; see the notes after them.", "values": {"host_band_gap_eV": 4.03, "stable_charges": null, "transition_levels": [{"charges": "+2/0", "above_valence_band_eV": null, "below_conduction_band_eV": null}, {"charges": "0/-2", "above_valence_band_eV": 1.51, "below_conduction_band_eV": 2.52}, {"charges": "-2/-4", "above_valence_band_eV": 2.04, "below_conduction_band_eV": 1.99}]}, "structure": {"cell": {"a": 18.93, "b": 5.729, "c": 7.183, "beta": 110.54}, "sites": [["Sr", "4c", 0.0225, 0, 0.8007], ["Sr", "4c", 0.0924, 0.4808, 0.4596], ["Sr", "4c", 0.167, 0.5014, 0.9956], ["Sr", "4c", 0.1852, 0.9958, 0.292], ["Pt", "2a", 0, 0.5003, 0], ["Si", "4c", 0.1712, 0.9787, 0.7063], ["O", "4c", 0.0383, 0.5033, 0.7598], ["O", "4c", 0.0802, 0.261, 0.1414], ["O", "4c", 0.0799, 0.7381, 0.1406], ["O", "4c", 0.0874, 0.0205, 0.541], ["O", "4c", 0.1737, 0.0283, 0.9315], ["O", "4c", 0.1974, 0.7086, 0.6965], ["O", "4c", 0.2302, 0.1551, 0.6565]], "relaxed_in": "r²SCAN", "starting_structure": "a calculated one from the Materials Project"}, "ground_state": {"method": "r²SCAN", "program": "our DFT code", "energy_above_hull_meV_per_atom": 3, "magnetic_order": "none"}, "notes_on_the_results": {"notes": ["VASP then ran HSE06 on six of the defect's structures and on the perfect cell, with the atoms held. Those are the states that were stable in r²SCAN or might become so, and the hybrid hasn't tested any other charge. The valence-band top is the perfect cell's highest level, moved by r²SCAN's step from its k-point to the true top, and the gap of 4.0 eV is HSE06's by our DFT code. These values leave out spin–orbit coupling, which narrows the ground state's gap by 0.10 eV.", "As the Fermi level rises through the gap, the defect's charge seems to go from +2 to 0, then −2, then −4. (+2/0) isn't settled: at a charge of +1, its electron might trap itself in so polar a crystal, and no distortion that would trap it was calculated. Whatever that state's energy, the charges +2 and 0 cross 0.10 eV above the valence-band top and 3.93 eV below the conduction-band bottom. The charge of 0 may not be stable at all, since the state at a charge of +1 may lie lower. (0/−2) lies 1.51 eV above the valence-band top and 2.52 eV below the conduction-band bottom. It takes more than one electron at once (negative U), and there the charge −1 lies 0.28 eV higher. (−2/−4) lies 2.04 eV above the valence-band top and 1.99 eV below the conduction-band bottom. It takes more than one electron at once (negative U), and there the charge −3 lies 0.83 eV higher.", "Counting from the valence-band top, the study from r²SCAN's energies, in the same gap, has (0/−2) at 1.46 eV; (−2/−4) at 1.97 eV.", "At a charge of −4, its 6 nearest O (at first 2.02 to 2.09 Å away) move by 0.1 to 0.4 Å outwards. At a charge of −2, its 6 nearest O (at first 2.02 to 2.09 Å away) move by 0.1 to 0.5 Å outwards, and two O have formed a bond of 1.50 Å. At a charge of 0, its 6 nearest O (at first 2.02 to 2.09 Å away) move by up to 0.5 Å outwards and 0.1 Å inwards, and 4 atoms have between them formed 2 O–O bonds of 1.51 Å. At a charge of +2, one O atom nearby moves 1.7 Å towards the site, and then has 2 O at 1.47 Å, and 5 atoms have between them formed 3 O–O bonds of 1.46 to 1.52 Å.", "At a charge of +2, HSE06 leaves a force of 1.0 eV/Å, net of any in the perfect cell, on an atom, so that state might gain up to some tenths of an eV by relaxing.", "At a charge of 0, −1 and −2 at least one starting structure didn't settle, or rearranged the whole cell, and is left out. At a charge of −2 or above, the vacancy's holes can bond the anions around it in many ways. So further starting structures brought those anions together, or moved one towards the empty site. The most promising new structures, if any, were also relaxed in r²SCAN, and count where it finds them clearly lower. A still lower one isn't ruled out."]}, "run_times": {"this_property": ["Our DFT code, r²SCAN single point (25 atoms, 24 k-points): 17 s on 4 vCPUs (AMD EPYC).", "Our DFT code, HSE06 single point with band energies (25 atoms, 36 k-points, bands at 3 k-points): 3.5 min on 16 vCPUs (AMD EPYC).", "Our DFT code, r²SCAN single point with band energies (25 atoms, 48 k-points, bands at 4 k-points): 38 s on 4 vCPUs (AMD EPYC).", "Our DFT code, r²SCAN DFPT Γ-point phonons, permittivity and Born charges with their ground state (25 atoms, 48 k-points, further k-points of its own for the field's response): 2.1 min on 16 vCPUs (AMD EPYC).", "pydefect, finite-size charge corrections, 40 runs: 2 to 3 s each on 4 vCPUs, summing to 92 s.", "Its runs, timed or not, include those on the perfect crystal, and the semilocal search for the defect's structures."]}}